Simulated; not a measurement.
{"formula": "BaNiGe2", "space_group": "R-3m", "property": "relaxed structure and formation energy", "method": {"name": "r²SCAN", "program": "dft", "known_error": "On alloys and other crystals with few anions or none in our tests, it missed measured formation enthalpies by 0.05 eV per atom and volumes by 1.5% on average. Its competing phases and elements may have used any of our builds. Put on one zero, their energies agreed within 0.13 meV per atom in nine of ten, but about one magnetic run in fifty ended in another state."}, "notes": ["A learned potential took the relaxation's first steps, and DFT finished it. No distortion of lower symmetry was looked for, except any that an order of spins or orbitals brings, so the crystal may be unstable against one.", "The hull is built from a list of measured and predicted phases of these elements, in the same method. Most of those were relaxed by a learned potential and then loosely by DFT, which in a few left the potential's cell as it was.", "In our tests the cohesive energies of 22 transition metals missed by 0.4 eV per atom on average, and a compound carries its elements' errors in proportion.", "The states at the Fermi level are averaged over about 0.1 eV.", "The formation energy is relative to bcc Ba, ferromagnetic fcc Ni and diamond Ge."], "caution": "Some of these results are doubtful; see the notes after them.", "values": {"formation_energy_eV_per_atom": -0.508, "energy_above_hull_meV_per_atom": 55, "cohesive_energy_eV_per_atom": 4.12, "band_gap_eV": 0.0, "states_at_fermi_level_per_eV_per_atom": 0.39, "unenhanced_sommerfeld_coefficient_mJ_per_K2_per_mol_of_atoms": 0.91, "density_g_per_cm3": 6.43, "volume_Å3_per_atom": 22.03, "magnetic_order": "none", "dimensions_of_bonding": 3, "is_polar": false, "nearest_neighbours_Å": {"Ni–Ge": 2.46, "Ba–Ge": 3.31}, "neighbours": {"Ba": "6 Ge at 3.31 Å, 6 Ni at 3.86 Å and 6 Ba at 4.08 Å [2 more Ge at 3.77 Å]", "Ni": "6 Ge at 2.46 Å", "Ge": "3 Ni at 2.46 Å, 3 Ge at 2.76 Å and 3 Ba at 3.31 Å [1 more Ba at 3.77 Å]"}, "lowest_mixture_of_other_formulas": [{"formula": "BaNi2Ge2", "space_group": "Cmcm", "share_of_atoms": 0.625, "formation_energy_eV_per_atom": -0.522, "structure_is_by_analogy": true}, {"formula": "BaGe2", "space_group": "Pnma", "share_of_atoms": 0.375, "formation_energy_eV_per_atom": -0.631, "structure_is_from": "the Materials Project"}], "energy_above_that_mixture_meV_per_atom": 55}, "structure": {"cell": {"a": 4.082, "c": 18.317}, "sites": [["Ba", "3a", 0, 0, 0], ["Ni", "3b", 0, 0, 0.5], ["Ge", "6c", 0, 0, 0.2061]], "relaxed_in": "r²SCAN", "before_relaxation": {"source": "a calculated one from the Alexandria database", "space_group": "R-3m", "cell": {"a": 4.125, "c": 18.424}, "sites": [["Ba", "3a", 0, 0, 0], ["Ni", "3b", 0, 0, 0.5], ["Ge", "6c", 0, 0, 0.2068]]}}, "notes_on_the_results": {"notes": ["Learned potentials relaxed some other structures of this formula and put them higher, and DFT didn't calculate them, so one may still be lower. The nearest is in space group Cmcm, and is estimated to lie about 45 meV per atom higher.", "The relaxed crystal is itself among the listed phases, one from Alexandria.", "No lower state came from starting with parallel or opposed spins."]}, "run_times": {"relaxation_and_ground_state": ["The learned potential PET-OMat, first guess at the structure, which DFT may not use (4 atoms): 9 s on 4 vCPUs (Intel Xeon).", "r²SCAN single point, 8 runs: from 4 s (4 atoms, 392 k-points, light settings) to 8 s (8 atoms, 196 k-points, spin-polarised, light settings) on 4 vCPUs, summing to 47 s.", "r²SCAN relaxation (4 atoms, 500 k-points, 5 steps): 9 s on 4 vCPUs (AMD EPYC).", "r²SCAN relaxation (4 atoms, 2,560 k-points, 4 steps): 8 s on 16 vCPUs (AMD EPYC).", "r²SCAN single point with band energies (4 atoms, 500 k-points, bands at 264 k-points): 14 s on 4 vCPUs (Intel Xeon).", "Together these used 7.4 vCPU-minutes."]}}